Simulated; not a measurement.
{"formula": "C16H14N4O5", "space_group": "P-1", "property": "relaxed structure and formation energy", "method": {"name": "r²SCAN+rVV10", "program": "dft", "known_error": "On molecular and organic crystals with hydrogen in our tests, none with a Hubbard U, it put 14 formation energies 0.1 eV per atom below their measured enthalpies, and made volumes 5% too small, on average. Its competing phases and elements may have used any of our builds. Put on one zero, their energies agreed within 0.13 meV per atom in nine of ten, but about one magnetic run in fifty ended in another state."}, "notes": ["The hull is built from a list of measured and predicted phases of these elements, in the same method. Most of those were relaxed by a learned potential and then loosely by DFT, which in a few left the potential's cell as it was.", "The formation energy leaves out zero-point energy, which matters with so much hydrogen, and in our tests those of compounds rich in N–H bonds lay 0.06 to 0.19 eV per atom below their measured enthalpies.", "The cohesive energy is relative to free atoms, and not to free molecules.", "An organic compound can lie far above the hull and still keep, since its bonds change only over high barriers.", "The groups are judged by their atoms' distances, and leave out bonds to metals.", "A label such as C1 counts that element's sites, in the structure's order.", "The formation energy is relative to graphite, H₂ molecules, O₂ molecules and N₂ molecules.", "Our list of phases has no other structure of this formula, so none was compared.", "In a crystal of molecules, the gap in r²SCAN+rVV10 was typically 35 to 45% narrower than by G₀W₀ in our tests."], "values": {"formation_energy_eV_per_atom": -0.289, "energy_above_hull_meV_per_atom": 207, "cohesive_energy_eV_per_atom": 5.15, "band_gap_eV": 2.73, "gap_is_direct": false, "least_direct_gap_eV": 2.77, "density_g_per_cm3": 1.56, "volume_Å3_per_atom": 9.36, "magnetic_order": "none", "covalent_groups_of_non_metals_per_formula_unit": {"C8H6N2O2": 2, "H2O": 1}, "dimensions_of_bonding": 0, "is_polar": false, "nearest_neighbours_Å": {"H–O": 0.99, "H–N": 1.02, "C–H": 1.08, "C–O": 1.22, "C–N": 1.32, "C–C": 1.38}, "neighbours": {"C1, C8, C9, C10, C15 and C16": "1 H at 1.08 Å and 2 C at 1.38 to 1.40 Å (C–C–C 119 to 122°)", "C2, C5, C7 and C13": "3 C at 1.39 to 1.47 Å", "C3 and C12": "1 H at 1.08 Å, 1 N at 1.32 Å and 1 C at 1.42 Å (N–C–C 110°)", "C4 and C6": "1 N at 1.35 Å and 2 C at 1.41 to 1.42 Å", "C11 and C14": "2 O at 1.22 to 1.33 Å (123° apart) and 1 C at 1.47 Å", "H1, H2, H3, H6, H8, H10, H11 and H13": "1 C at 1.08 Å", "H4 and H5": "1 O at 0.99 Å, facing 1 N at 1.79 to 1.83 Å (O–H···N 169°)", "H7 and H9": "1 N at 1.02 Å, facing 1 O at 1.78 to 1.82 Å (N–H···O 158 to 168°)", "H12 and H14": "1 O at 1.00 to 1.01 Å, facing 1 O at 1.63 to 1.64 Å (O–H···O 172 to 173°)", "O1 and O2": "1 H at 1.00 to 1.01 Å and 1 C at 1.32 to 1.33 Å", "O3": "2 H at 0.99 Å (109° apart)", "O4 and O5": "1 C at 1.22 Å", "N1 and N3": "1 C at 1.32 Å and 1 N at 1.35 Å (C–N–N 107°)", "N2 and N4": "1 H at 1.02 Å, 1 C at 1.35 Å and 1 N at 1.35 Å (C–N–N 112°)"}, "lowest_mixture_of_other_formulas": [{"formula": "NH4CH2O2N", "space_group": "Ibam", "share_of_atoms": 0.423, "formation_energy_eV_per_atom": -0.731, "structure_is_from": "the Materials Project"}, {"formula": "C", "share_of_atoms": 0.359}, {"formula": "(NH4)2CO3·H2O", "space_group": "Pnma", "share_of_atoms": 0.218, "formation_energy_eV_per_atom": -0.855, "structure_is_from": "OQMD"}], "energy_above_that_mixture_meV_per_atom": 207}, "structure": {"cell": {"a": 4.879, "b": 10.746, "c": 14.354, "alpha": 82.58, "beta": 83.68, "gamma": 79.22}, "sites": [["C", "2i", 0.0238, 0.3225, 0.4546], ["C", "2i", 0.0201, 0.2602, 0.968], ["C", "2i", 0.0615, 0.0868, 0.7089], ["C", "2i", 0.0556, 0.3694, 0.9053], ["C", "2i", 0.0854, 0.1793, 0.6296], ["C", "2i", 0.0881, 0.8497, 0.4345], ["C", "2i", 0.1202, 0.7786, 0.5234], ["C", "2i", 0.1948, 0.3526, 0.518], ["C", "2i", 0.2281, 0.2821, 0.6049], ["C", "2i", 0.2216, 0.1517, 0.9586], ["C", "2i", 0.2257, 0.7345, 0.9627], ["C", "2i", 0.2475, 0.4931, 0.7882], ["C", "2i", 0.29, 0.3693, 0.8378], ["C", "2i", 0.3025, 0.8135, 0.587], ["C", "2i", 0.4536, 0.1507, 0.8913], ["C", "2i", 0.4917, 0.2589, 0.8315], ["H", "2i", -0.0041, 0.6213, 0.6134], ["H", "2i", 0.1602, 0.0732, 0.7741], ["H", "2i", 0.1954, 0.0653, 1.0039], ["H", "2i", 0.1886, 0.2787, 0.2079], ["H", "2i", 0.2306, 0.1293, 0.2479], ["H", "2i", 0.3038, 0.4323, 0.4975], ["H", "2i", 0.2879, 0.4778, 0.0724], ["H", "2i", 0.3631, 0.3054, 0.6526], ["H", "2i", 0.3385, 0.9967, 0.4163], ["H", "2i", 0.3763, 0.5345, 0.731], ["H", "2i", 0.3269, 0.7425, 0.2196], ["H", "2i", 0.4129, 0.8246, 0.8604], ["H", "2i", 0.3959, 0.9366, 0.1146], ["H", "2i", 0.4615, 0.7689, 0.7052], ["O", "2i", 0.2386, 0.8402, 0.9047], ["O", "2i", 0.3262, 0.7399, 0.668], ["O", "2i", 0.3295, 0.2011, 0.2226], ["O", "2i", 0.4039, 0.6381, 0.9599], ["O", "2i", 0.4229, 0.9045, 0.5648], ["N", "2i", 0.0116, 0.5615, 0.8215], ["N", "2i", 0.1028, 0.5135, 0.1074], ["N", "2i", 0.1112, 0.9888, 0.3052], ["N", "2i", 0.2006, 0.9503, 0.392]], "relaxed_in": "r²SCAN+rVV10", "before_relaxation": {"source": "a measured one from the Crystallography Open Database", "space_group": "P-1", "cell": {"a": 4.952, "b": 10.976, "c": 14.631, "alpha": 81.7, "beta": 83.85, "gamma": 78.81}, "sites": [["C", "2i", 0.0083, 0.3192, 0.4601], ["C", "2i", 0.0119, 0.262, 0.9677], ["C", "2i", 0.043, 0.0819, 0.7094], ["C", "2i", 0.0485, 0.3694, 0.9051], ["C", "2i", 0.0661, 0.1748, 0.6318], ["C", "2i", 0.1001, 0.8522, 0.432], ["C", "2i", 0.1317, 0.7795, 0.5199], ["C", "2i", 0.1747, 0.3472, 0.5233], ["C", "2i", 0.2061, 0.2764, 0.6088], ["C", "2i", 0.2094, 0.1545, 0.9591], ["C", "2i", 0.2296, 0.7315, 0.9637], ["C", "2i", 0.2354, 0.4916, 0.7907], ["C", "2i", 0.2768, 0.3685, 0.8393], ["C", "2i", 0.3086, 0.8128, 0.5838], ["C", "2i", 0.4373, 0.1528, 0.8929], ["C", "2i", 0.4757, 0.2585, 0.8335], ["H", "2i", 0.0081, 0.6302, 0.5982], ["H", "2i", 0.1346, 0.0745, 0.7642], ["H", "2i", 0.1896, 0.08, 0.9991], ["H", "2i", 0.215, 0.2708, 0.2114], ["H", "2i", 0.249, 0.1444, 0.2435], ["H", "2i", 0.2675, 0.4163, 0.507], ["H", "2i", 0.269, 0.481, 0.0772], ["H", "2i", 0.3194, 0.2958, 0.6511], ["H", "2i", 0.32, 0.9924, 0.415], ["H", "2i", 0.3575, 0.5206, 0.7414], ["H", "2i", 0.368, 0.7427, 0.2103], ["H", "2i", 0.379, 0.822, 0.8657], ["H", "2i", 0.4326, 0.9226, 0.1108], ["H", "2i", 0.437, 0.764, 0.6965], ["O", "2i", 0.2396, 0.8361, 0.906], ["O", "2i", 0.3344, 0.7362, 0.6629], ["O", "2i", 0.3391, 0.2044, 0.2231], ["O", "2i", 0.4034, 0.6371, 0.9607], ["O", "2i", 0.4217, 0.9028, 0.5648], ["N", "2i", 0.0053, 0.5602, 0.8228], ["N", "2i", 0.1089, 0.5145, 0.1069], ["N", "2i", 0.1232, 0.9925, 0.3054], ["N", "2i", 0.2098, 0.9522, 0.392]]}}, "measured": ["Measured at 120 K: a = 4.952 Å, b = 10.976 Å, c = 14.631 Å, α = 81.70°, β = 83.85° and γ = 78.81° (Hawes and Kruger, Dalton transactions, 2014; COD 7032581). The relaxed volume is 5.1% smaller. In the measured cell, the relaxed fractional coordinates put every atom but H within 0.14 Å of its measured place, and every H within 0.29 Å. A measured place of H is often rough, above all where it was found with X-rays, which hardly see H and put it too near the atom that it is bonded to."], "notes_on_the_results": {"notes": ["DFT reaches this structure both by itself and after a learned potential has taken the relaxation's first steps. No distortion of lower symmetry was looked for, except any that an order of spins or orbitals brings, so the crystal may be unstable against one.", "Its volume ends 5% smaller than in the measured structure from which it began. The calculation leaves out thermal and zero-point expansion.", "The strongest bonds, judged by their lengths, form separate C₈H₆O₂N₂ and H₂O groups, and the shortest contact between those is H–O at 1.63 Å. Between atoms other than H it is O–O at 2.63 Å.", "No moments survive from a start with parallel spins.", "The band gap is indirect, from the zone-boundary point k = (0.5, 0.5, 0.5) to the zone-boundary point k = (0.5, 0, 0.5). At their nearest, the two edges' k-points lie 0.30 Å⁻¹ apart. The least direct gap lies at a point near k = (0.5, 0.17, 0.58). Here k is in the reciprocal axes of the conventional cell."]}, "run_times": {"relaxation_and_ground_state": ["The learned potential PET-MAD, first guess at the structure, which DFT may not use (78 atoms): 62 s on 4 vCPUs (AMD EPYC).", "r²SCAN+rVV10 single point, 2 runs (78 atoms, spin-polarised): 19 s (16 k-points) and 29 s (12 k-points) on 16 vCPUs (Intel Xeon).", "r²SCAN+rVV10 relaxation, 4 runs (78 atoms): from 27 s (16 k-points, 2 steps) to 2.0 min (12 k-points, 15 steps) on 16 vCPUs (Intel Xeon), summing to 4.3 min.", "r²SCAN+rVV10 single point with band energies, 2 runs (78 atoms, 16 k-points): 20 s (bands at 56 k-points) and 53 s (bands at 67 k-points) on 16 vCPUs.", "Together these used 1.8 vCPU-hours."]}}